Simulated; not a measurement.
{"step": "CH3I* → CH3* + I*", "face": "NiSi₂(111)", "about": "Part of a network of reactions for the thermal atomic layer deposition of NiSi2 on itself. The slab was cut from the crystal at rev-vdW-DF2's lattice (a = 5.437 Å), and is 10.9 Å thick, with its lowest 50% of atoms held and Si outermost. In rev-vdW-DF2 it had the lowest surface energy of 18 endings of 9 low-index faces that aren't polar, each in its smallest cell, at chemical potentials midway between those of the film's equilibria with its two neighbouring solids. In rev-vdW-DF2's tests of this slab with Cl, CO and an adatom, a finer k-mesh than the energies' moved an energy of adsorption by up to 0.02 eV (2.5%), a wider cell (where the site was the same) by 0.009 eV (1.1%), and more held layers by 0.01 eV (1.2%), where the percentages are of those energies' mean size.", "method": "Plane-wave PAW DFT in our DFT code. rev-vdW-DF2 made the structures and vibrations, from starts that learned potentials proposed, and r²SCAN+rVV10, optB88-vdW and RPBE are single points on those structures. optB88-vdW is close kin to rev-vdW-DF2, so their agreement shows little, and RPBE has no dispersion, so it binds large fragments too weakly. A star marks what is adsorbed. Each fragment is alone in its cell on a clean face, where a film that grows is crowded and rough. Energies are electronic, with no zero-point energy unless they say so. The slab is Ni36Si72, with its lowest 54 atoms held, in a cell of 1.15 nm² by 27.5 Å, with a dipole correction. Its k-mesh is 2×2 shifted for structures and 3×3 shifted for energies, which are extrapolated from a Gaussian smearing of 0.2 eV. Each energy had a search for lower electronic states. rev-vdW-DF2's also tested for a magnet, and the other methods have spin only where it found one. Wavenumbers are with the slab held still, so by the reduced mass the stretch of a bond to one of its atoms is too low, by up to about half where that atom is much the lighter. Reactants and products are each at their lowest found, and apart, from runs that aren't among those timed here. Free molecules and solids were relaxed in rev-vdW-DF2 too, in cells and meshes of their own, and each method has one cutoff for them and the slab. Atoms count as bonded within 1.22 times the sum of their covalent radii plus 0.1 Å, and hollows of different stacking aren't told apart.", "search": "The learned potential PET-MAD began 18 scans and 40 guesses with the bonds half made, and refined the lowest, which it also tried at 24 other places. Another learned potential climbed from 32 copies of the lowest tops. DFT tried 1 of the lowest paths, and a lower one may exist. Moves between sites and conformers are taken to be faster than the step. One calculator jumped between all these structures, which is the likely cause of any warning on its trajectory's energy.", "known_errors": ["Against 15 barriers of small molecules on Ru, Rh, Ir and NiAl, derived from measurements (three are those of functionals that match molecular beams, one of them RPBE), the mean absolute error was 0.41 eV (46% of the mean size) in rev-vdW-DF2, 0.50 (55%) in r²SCAN+rVV10, 0.35 (39%) in optB88-vdW and 0.16 (18%) in RPBE. On average rev-vdW-DF2 put the 7 from the gas 0.56 eV (77%) too low, the 5 splittings on the surface 0.29 eV (31%) too low and the 3 recombinations 0.28 eV (22%) too high. In rev-vdW-DF2, 29 differences between them of over 0.2 eV (0.87 on average) were 58% off, and 86% had the right sign. So rev-vdW-DF2 missed our pass mark (0.2 eV and 25%, with differences under 50% off and 85% right in sign). RPBE met it. Trends between faces are barely tested. No measured case had a halogen, a precursor or a large ligand, or was on Mo or a silicide.", "A random 162 steps were searched again on PET-MAD alone, about three times as hard and from another seed. In rev-vdW-DF2 its top was over 0.1 eV lower (about 14% of a typical barrier) in 24, and that much higher in 11. Only 10 of the lower ones were converged saddles that lead to the products, and those were at most 0.5 eV lower.", "As a test of the program alone, VASP made r²SCAN+rVV10 single points on the same structures for 1099 steps of smaller fragments without spin. Its barriers differed from our DFT code's by a mean 0.004 eV (0.6% of their mean size), and by at most 0.03."], "outcome": "The top is a saddle that was converged on DFT's forces, with a negative curvature along its mode. DFT relaxations from its two sides gave the structures before and after it. Those could stop at 0.05 eV/Å, so either may be a shelf and no true minimum.", "top_above_the_reactants_eV": {"rev-vdW-DF2": 0.57, "r²SCAN+rVV10": 0.6, "optB88-vdW": 0.57, "RPBE": 0.76, "range": "0.19 eV, 30% of their mean size (0.03 eV without RPBE)"}, "top_above_the_free_molecule_eV": {"rev-vdW-DF2": 0.19, "r²SCAN+rVV10": 0.2, "optB88-vdW": 0.14, "RPBE": 0.87, "range": "0.73 eV, 209% of their mean size (0.06 eV without RPBE)", "signs": "agree"}, "reaction_energy_eV": {"rev-vdW-DF2": -1.91, "r²SCAN+rVV10": -2.18, "optB88-vdW": -1.92, "RPBE": -1.79, "range": "0.39 eV, 20% of their mean size (0.27 eV without RPBE)", "signs": "agree"}, "rates": {"about": "By transition-state theory, at kT/h over the highest in free energy of the top and the two sides, with no tunnelling, diffusion or count of equivalent paths. Where two fragments meet, a constant is per site, and is to be multiplied by both coverages. The adsorbate's atoms vibrate harmonically on a rigid slab, with imaginary modes and those under 50 cm⁻¹ raised to that, which understates the entropy of what is loosely bound.", "°C": [200, 300, 400], "forward": {"rev-vdW-DF2_zero_point_change_to_the_top_eV": -0.03, "rev-vdW-DF2_prefactor_over_the_top_at_300_°C_per_s": "5.8e+11", "log10_rate_constant_per_s": {"rev-vdW-DF2": [6.0, 7.0, 7.7], "r²SCAN+rVV10": [5.7, 6.8, 7.5], "optB88-vdW": [6.0, 7.0, 7.8], "RPBE": [4.0, 5.4, 6.3], "range": [2.0, 1.6, 1.5], "range_without_RPBE": [0.3, 0.2, 0.3]}}, "backward": {"rev-vdW-DF2_zero_point_change_to_the_top_eV": -0.02, "rev-vdW-DF2_prefactor_over_the_top_at_300_°C_per_s": "7.1e+12", "log10_rate_constant_per_s": {"rev-vdW-DF2": [-13.4, -8.8, -5.6], "r²SCAN+rVV10": [-16.7, -11.5, -7.8], "optB88-vdW": [-13.6, -8.9, -5.7], "RPBE": [-14.2, -9.4, -6.1], "range": [3.3, 2.7, 2.2], "range_without_RPBE": [3.3, 2.7, 2.2]}}, "from_the_gas": {"about": "Of an ideal gas that is trapped at every collision, and then either leaves or takes this step, on 15 sites a nm².", "collisions_per_site_and_s_at_10_Pa": [6800.0, 6200.0, 5700.0], "log10_chance_per_collision": {"rev-vdW-DF2": [-5.4, -4.9, -4.5], "r²SCAN+rVV10": [-5.5, -4.9, -4.5], "optB88-vdW": [-4.8, -4.4, -4.1], "RPBE": [-12.6, -10.8, -9.5], "range": [7.8, 6.4, 5.4], "range_without_RPBE": [0.7, 0.5, 0.4]}}}, "in_rev-vdW-DF2": {"apart": {"CH3I*": "no bond to the slab", "CH3*": "C to 1 Si", "I*": "I to 1 Si"}, "along_the_path": {"before": {"eV_against_the_top_on_the_structures_mesh": -0.57, "parting_C1–I5_Å": 2.15, "bonded": "no bond to the slab"}, "top": {"eV_against_the_top_on_the_structures_mesh": 0.0, "parting_C1–I5_Å": 2.55, "bonded": "I to 1 Si"}, "after": {"eV_against_the_top_on_the_structures_mesh": -2.41, "parting_C1–I5_Å": 4.14, "bonded": "C to 1 Si; I to 1 Si"}}, "at_the_top": {"bonds_to_the_slab_Å": {"I5–Si(s)": [2.77]}, "own_bonds_Å": {"C1–H2": 1.09, "C1–H3": 1.08, "C1–H4": 1.08, "C1–I5": 2.55}, "bader_charge_e": -0.11, "bader_charges_e": {"C1": -0.17, "H2": 0.07, "H3": 0.07, "H4": 0.08, "I5": -0.16}, "work_function_eV": {"clean": 4.74, "with_it": 4.5}, "largest_move_of_a_slab_atom_Å": 0.06, "wavenumbers_cm-1": "392i 28 43 77 130 187 271 722 841 853 1315 1371 3000 3163 3227", "structure_Å": "C1 0.00 0.00 2.34; H2 0.52 -0.24 3.26; H3 -0.22 -0.82 1.67; H4 -0.01 1.03 2.00; I5 -2.50 0.20 2.79; Si(s) -2.42 0.16 0.02"}}, "notes": ["In RPBE the reactant lies above the free molecule at this structure, so that method's rates here mean little.", "No barrier was sought between the gas and its adsorbed state."], "run_times": ["a search for a fragment's poses with the learned potential PET-MAD (113 atoms): 208 s on 16 vCPUs (AMD EPYC).", "a search for a step's saddles with the learned potential PET-MAD (113 atoms): 877 s on 16 vCPUs (AMD EPYC).", "rev-vdW-DF2 search for a saddle and its ends in our DFT code, with the learned potential PET-MAD choosing the steps, 2 runs (113 atoms): 382 to 1,314 s each on 16 vCPUs (AMD EPYC, Intel Xeon).", "rev-vdW-DF2 relaxation of a slab in our DFT code (108 atoms): 33 s on 16 vCPUs (AMD EPYC).", "rev-vdW-DF2 single point on a slab in our DFT code, with a search for lower electronic states, 3 runs (108 to 113 atoms): 26 to 305 s each on 16 vCPUs (AMD EPYC).", "r²SCAN+rVV10 single point on a slab in our DFT code, with a search for lower electronic states, 2 runs (108 to 113 atoms): 128 to 798 s each on 16 vCPUs (AMD EPYC, Intel Xeon).", "optB88-vdW single point on a slab in our DFT code, with a search for lower electronic states, 2 runs (108 to 113 atoms): 47 to 70 s each on 16 vCPUs (AMD EPYC).", "RPBE single point on a slab in our DFT code, with a search for lower electronic states, 2 runs (108 to 113 atoms): 45 to 137 s each on 16 vCPUs (AMD EPYC, Intel Xeon).", "searches for saddles and their ends with a learned potential, and not DFT (113 atoms): 33 s on one shared H100.", "rev-vdW-DF2 force constants of an adsorbate by finite differences in our DFT code (113 atoms): 935 s on 16 vCPUs (Intel Xeon)."]}